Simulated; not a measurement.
{"formula": "NaUPd6", "space_group": "P4/mmm", "property": "orbital make-up of the electronic states", "method": {"name": "r²SCAN, with Löwdin's projections of the states", "program": "our DFT code", "known_error": "In our tests on 61 crystals, our DFT code and VASP agreed within 0.05 eV on a centre and 1 point on a share nine times in ten, but another choice of orbitals often changes a share by 10 to 60% of itself, and typically moves a centre by 0.1 eV, or by 0.3 for an early metal's d and 0.7 for a metal's p."}, "notes": ["Our DFT code projects the states on free atoms' orbitals, made orthogonal by Löwdin's method, and our own script averages over energy, so counts and shares are approximate.", "A shell's centre is the mean energy of the middle 80% of its filled states, over all its element's atoms, and its marks are the means around their 10% and 90% points. Its count includes its share of the bonds, so a formally empty shell has one too.", "Energies are from the Fermi level, and states are counted down to −12 eV, or −17 for U 6d. A shell may have gaps between its marks, so its centre is a mean and needn't be a level. Weight in a distant band can pull a mark far out, and the centre too.", "In reality the 5f states of U are much changed by spin–orbit coupling and by correlation, which are left out, so their figures are only a rough guide.", "Densities of states are of both spins, and are converged to about 5%, except beside narrow peaks and in dips. Those at the Fermi level are averaged over about 0.1 eV, so beside a steep edge they take in its tail.", "The rest of the states lies in shells that aren't named, such as most elements' outer s, or in no orbital, as between the atoms. Most metals' empty p shells aren't projected on, so their neighbours' counts and shares take in part of that weight.", "The d shell of U is wide enough to take in part of the neighbours' states, so its weight in the filled states and at the Fermi level can be too high.", "The remaining notes are on the crystal's structure and ground state.", "A partly filled 5f shell has several states in r²SCAN, and a calculation can end in one that is up to 0.1 eV per atom above the lowest, with another gap and another ranking of the magnetic orders. In our tests, r²SCAN's volumes for metals with moments on uranium ran from 4% too small to 7% too large.", "DFT can miss strong correlation in the 5f bands of uranium, so the real states at the Fermi level may be quite different.", "r²SCAN can give a metal moments that are too large, or that the real one lacks, and can choose the wrong order."], "caution": "The crystal's structure or ground state is in some doubt; see the notes after the results.", "values": {"filled_shells": {"U 6d": {"electrons_per_atom": 2.8, "centre_eV": -3.44, "lower_mark_eV": -4.9, "upper_mark_eV": -1.0}, "U 5f": {"electrons_per_atom": 2.8, "centre_eV": -1.21, "lower_mark_eV": -3.6, "upper_mark_eV": -0.1}, "Pd 4d": {"electrons_per_atom": 9.3, "centre_eV": -2.66, "lower_mark_eV": -4.4, "upper_mark_eV": -0.9}}, "states_at_the_fermi_level_per_eV_per_atom": 0.62, "mean_states_per_eV_per_atom_in_ranges_from_the_fermi_level": {"−1.5 to 0 eV": 1.23, "−0.3 to 0 eV": 0.95, "0 to 0.3 eV": 0.42, "0 to 1.5 eV": 0.69}, "shares_at_the_fermi_level_percent": {"Pd 4d": 36, "U 5f": 32, "U 6d": 10, "the rest": 21}, "states_at_the_fermi_level_per_eV_per_atom_of_its_element": {"U 6d": 0.52, "U 5f": 1.61, "Pd 4d": 0.3}}, "structure": {"cell": {"a": 4.113, "c": 7.902}, "sites": [["Na", "1a", 0, 0, 0], ["U", "1b", 0, 0, 0.5], ["Pd", "1c", 0.5, 0.5, 0], ["Pd", "1d", 0.5, 0.5, 0.5], ["Pd", "4i", 0, 0.5, 0.2524]], "relaxed_in": "r²SCAN", "starting_structure": "a calculated one from the Alexandria database"}, "ground_state": {"method": "r²SCAN", "program": "our DFT code", "energy_above_hull_meV_per_atom": 13, "magnetic_order": "ferromagnetic", "kind_of_order_is_decided_in_this_method": false}, "notes_on_the_results": {"notes": ["Within 1.5 eV of the Fermi level the density of states, per eV and atom and averaged over about 0.1 eV, is highest (1.66) at the lower end of that range. Within 1.5 eV of the Fermi level it is lowest (0.29) at +0.40 eV.", "The remaining notes are on the crystal's structure and ground state.", "The ground state's moments on uranium are the spins alone, without the orbital moments that spin–orbit coupling brings. The real moments on uranium, and their order, may be quite different, and in many such metals they vanish.", "The magnetic order is undecided, since the lowest states are too close to rank with confidence."]}, "run_times": {"this_property": ["Our DFT code, r²SCAN single point with density of states (32 atoms, 225 k-points, 1,296-point k-mesh for the density of states, spin-polarised): 18 min on 16 vCPUs (Intel Xeon)."]}}